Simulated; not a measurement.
{"formula": "Nb4N5", "space_group": "I4/m", "property": "lattice thermal conductivity", "of": {"temperature_K": 600}, "method": {"name": "the phonons' Boltzmann equation with three-phonon, four-phonon and isotope scattering but none by electrons, and wave-like tunnelling between branches, on forces from r²SCAN", "program": "The DFT code, phono3py 4.13 and FourPhonon 1.3, with our own scripts for the force constants", "known_error": "In our test on six metals, against the lattice's part in published calculations that have the electrons' scattering, three came within 15% and three were about 2 to 4 times too high, and four carbides and nitrides that we checked for their high values were 4 to 9 times too high."}, "notes": ["The conductivity is a mean over directions, for the perfect lattice as it is at 0 K, whether or not that survives to this temperature.", "The force constants were fitted to the forces in 132 randomly displaced supercells, without the long-range forces of Born charges, which need a gap.", "In r²SCAN the crystal has no gap, or one of under 0.1 eV. Heat that electrons carry, which is most of a good metal's, is left out, and so is their scattering of phonons. In our test, InAs, InSb and black phosphorus, whose calculated gaps are under 0.1 eV, came within 13% of their measured conductivities. Cu, TiC and θ-TaN came within 15% of the lattice's part in published calculations that have that scattering, but W was 4 times as high. Al was about 2 to 3.5 times as high as published even without it. TiN, HfN, TaC and NbC, which were checked for their high values, were 4 to 9 times as high as published lattice parts.", "The strongest bonds set the cubic forces' share, which says little of a loosely held atom.", "The carriers' medians are weighted by the heat that each mode carries, and that of the free path needn't be the product of the other two. These medians follow whichever modes still carry the heat, so more scattering can raise them.", "Branches are counted from the lowest at each wavevector.", "The phonons' mesh has 1,078 wavevectors, and a listed mode's share of the heat is that of all its equivalent wavevectors together. The modes nearest Γ also stand for the longer waves that the mesh misses, so their shares, and those of the lowest frequencies, depend on the mesh.", "Tunnelling between branches is in the conductivity, and is left out of the shares of the heat and of the medians.", "The grains' walls are taken to scatter every phonon. The values by axis within one grain have the bulk crystal's tunnelling.", "The heat capacity and the diffusivity too are the vibrations' alone.", "The supercells' electrons are smeared by 0.2 eV, which weakens any anomaly that comes from the Fermi surface.", "Wavevectors q are in the reciprocal axes of the conventional cell."], "structure": {"cell": {"a": 6.879, "c": 4.28}, "sites": [["Nb", "8h", 0.1051, 0.2837, 0], ["N", "2a", 0, 0, 0], ["N", "8h", 0.1921, 0.5927, 0]], "relaxed_in": "r²SCAN", "starting_structure": "a measured one from the Crystallography Open Database"}, "values": {"conductivity_W_per_m_K": 6.8, "conductivity_by_axis_W_per_m_K": {"a": 6.2, "b": 6.2, "c": 7.9}, "isotopically_pure_conductivity_W_per_m_K": 6.8, "conductivity_in_100_nm_grains_W_per_m_K": 4.7, "conductivity_by_axis_within_one_100_nm_grain_W_per_m_K": {"a": 4.0, "b": 4.0, "c": 6.1}, "frequency_below_which_heat_is_carried_in_100_nm_grains_cm-1": {"50%": 122, "90%": 245}, "percent_of_heat_by_the_lowest_three_branches_in_100_nm_grains": 54, "lattice_thermal_diffusivity_mm2_per_s": 2.0, "isochoric_heat_capacity_MJ_per_m3_K": 3.4, "heat_carriers": {"median_free_path_nm": 24, "median_speed_km_per_s": 3.9, "median_lifetime_ps": 5.9, "percent_of_heat_capacity_that_carries_half_the_heat": 0.67}, "frequency_below_which_heat_is_carried_cm-1": {"50%": 94, "90%": 210}, "percent_of_heat_by_frequency_cm-1": {"0 to 100": 55, "100 to 200": 33, "200 to 300": 5, "300 to 400": 1, "400 to 500": 1, "500 to 600": 5, "over 600": 1}, "percent_of_heat_by_branch": {"1": 35, "2": 18, "3": 13, "4": 5, "5": 3, "6": 5, "7 to 27": 21}, "modes_that_carry_the_most_heat": [{"branch": 1, "at": "q = (1/7, 0, 0)", "equivalent_wavevectors": 4, "frequency_cm-1": 30, "speed_km_per_s": 4.2, "lifetime_ps": 95, "percent_of_heat": 7.4}, {"branch": 2, "at": "q = (1/7, 0, 0)", "equivalent_wavevectors": 4, "frequency_cm-1": 32, "speed_km_per_s": 5.3, "lifetime_ps": 33, "percent_of_heat": 4.0}, {"branch": 3, "at": "q = (1/7, 0, 1/11)", "equivalent_wavevectors": 8, "frequency_cm-1": 81, "speed_km_per_s": 8.0, "lifetime_ps": 7.5, "percent_of_heat": 3.5}, {"branch": 1, "at": "q = (1/7, 0, 1/11)", "equivalent_wavevectors": 8, "frequency_cm-1": 43, "speed_km_per_s": 4.4, "lifetime_ps": 24, "percent_of_heat": 3.5}, {"branch": 1, "at": "q = (1/7, 1/7, 0)", "equivalent_wavevectors": 4, "frequency_cm-1": 42, "speed_km_per_s": 4.2, "lifetime_ps": 44, "percent_of_heat": 2.9}, {"branch": 2, "at": "q = (0, 0, 1/11)", "equivalent_wavevectors": 2, "frequency_cm-1": 30, "speed_km_per_s": 4.2, "lifetime_ps": 71, "percent_of_heat": 2.8}, {"branch": 1, "at": "q = (0, 0, 1/11)", "equivalent_wavevectors": 2, "frequency_cm-1": 30, "speed_km_per_s": 4.2, "lifetime_ps": 71, "percent_of_heat": 2.8}, {"branch": 3, "at": "q = (1/7, 1/7, 1/11)", "equivalent_wavevectors": 8, "frequency_cm-1": 95, "speed_km_per_s": 7.2, "lifetime_ps": 6.9, "percent_of_heat": 2.4}], "heat_capacity_weighted_anharmonic_linewidth_percent_of_frequency": 2.2, "cubic_forces_at_classical_thermal_displacements_percent_of_harmonic": 20, "four_phonon_percent_of_heat_carrying_phonons_scattering": 14, "tunnelling_percent_of_conductivity": 5}, "ground_state": {"method": "r²SCAN", "program": "dft", "energy_above_hull_meV_per_atom": 26, "magnetic_order": "none"}, "notes_on_the_results": {"notes": ["The conductivity would be 18% higher without four-phonon scattering, and unchanged in the relaxation-time approximation.", "Our own correction for the longest sound waves, which phono3py's mesh samples poorly, gives 13% of the conductivity.", "Tunnelling isn't calculated again for the mean values without four-phonon scattering, with one isotope of each element and in grains, but is held at 0.36 W/(m K).", "By the fitted force constants, the lowest optical mode at Γ is 127 cm⁻¹, moving the atoms mostly perpendicular to c, with 99% of its kinetic energy on Nb; and the lowest mode of the waves that double the cell, at q = (1/2, 0, 1/2), is 103 cm⁻¹, with 95% of its kinetic energy on Nb.", "A separate calculation of its harmonic spectrum, by frozen waves, found no imaginary mode at its own wavevectors."]}, "run_times": {"this_property": ["Drawing of randomly displaced supercells: 1 s on 4 vCPUs (AMD EPYC).", "r²SCAN single point, 136 runs: from 8 s (27 atoms, 48 k-points) to 62 s (45 atoms, 98 k-points) on 16 vCPUs (AMD EPYC), summing to 48 min.", "phono3py and FourPhonon, phonon Boltzmann transport with three-phonon scattering and randomly sampled four-phonon processes, after a fit of force constants to given forces (9 atoms, 1,078 three-phonon q-points): 3.0 min on 16 vCPUs (AMD EPYC).", "Together these used 14 vCPU-hours."]}}